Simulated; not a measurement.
{"series": "Responses to fields and strains: ZrO2 with 1 X on cation sites and 1 N on anion sites, in a cell of 32 formula units, stress-free", "what_changes": "the element X", "about": "These values are gathered from the members' own records, and the series may have further members that aren't given here. A pair of members is compared in the methods that have both. The methods disagree on it if two put it in opposite orders, each by more than any stated margin, and it's otherwise too close to tell if one is within that margin. Signs are counted likewise. A percentage is null where the mean size is within the margin. Agreement between methods doesn't show that they're right.", "quantities": [{"quantity": "the polar phase's mean static permittivity", "methods_and_checks": ["DFT, for one domain at 0 K, from structures that the learned potential PET-MAD proposed. Each functional has its own relaxations. Against measurements, the static permittivity of stress-free cells in r²SCAN+rVV10 had errors of −31 to +145% (8 values) in HfO2 and its alloys and −11 to +27% (6 values) in ZrO2 and its alloys."], "members": [{"member": "Nb", "r²SCAN+rVV10": 25.6, "r²SCAN": 26.5, "PBEsol": 27.0, "LDA": 25.1, "HSE06": 25.5}, {"member": "Ta", "r²SCAN+rVV10": 25.4, "r²SCAN": 26.3, "PBEsol": 26.7, "LDA": 24.9, "HSE06": 25.1}, {"member": "V", "r²SCAN+rVV10": 25.9, "r²SCAN": 26.8, "PBEsol": 27.4, "LDA": 26.7, "HSE06": 25.5}], "agreement": {"margin": 0.3, "all methods": {"on_each_member's_sign": {"agree": 3, "disagree": 0}, "on_each_pair's_order": {"agree": 1, "disagree": 0, "too_close_to_tell": 2}}, "r²SCAN against r²SCAN+rVV10": {"on_each_member's_sign": {"agree": 3, "disagree": 0}, "on_each_pair's_order": {"agree": 1, "disagree": 0, "too_close_to_tell": 2}, "mean_difference": 0.9, "mean_absolute_difference_as_percent_of_the_mean_size": 3.5, "mean_absolute_difference_in_changes_between_members_as_percent_of_their_mean_size": 0.0}, "PBEsol against r²SCAN+rVV10": {"on_each_member's_sign": {"agree": 3, "disagree": 0}, "on_each_pair's_order": {"agree": 1, "disagree": 0, "too_close_to_tell": 2}, "mean_difference": 1.4, "mean_absolute_difference_as_percent_of_the_mean_size": 5.5, "mean_absolute_difference_in_changes_between_members_as_percent_of_their_mean_size": 40.0}, "LDA against r²SCAN+rVV10": {"on_each_member's_sign": {"agree": 3, "disagree": 0}, "on_each_pair's_order": {"agree": 1, "disagree": 0, "too_close_to_tell": 2}, "mean_difference": -0.0667, "mean_absolute_difference_as_percent_of_the_mean_size": 2.3, "mean_absolute_difference_in_changes_between_members_as_percent_of_their_mean_size": 260.0}, "HSE06 against r²SCAN+rVV10": {"on_each_member's_sign": {"agree": 3, "disagree": 0}, "on_each_pair's_order": {"agree": 1, "disagree": 0, "too_close_to_tell": 2}, "mean_difference": -0.267, "mean_absolute_difference_as_percent_of_the_mean_size": 1.0, "mean_absolute_difference_in_changes_between_members_as_percent_of_their_mean_size": 60.0}}}, {"quantity": "the polar phase's e33, in C/m²", "methods_and_checks": ["DFT, for one domain at 0 K, from structures that the learned potential PET-MAD proposed. Each functional has its own relaxations. Signs are for an axis along the polarisation, as counted from the fluorite structure. This quantity wasn't checked against measurements in HfO2 or ZrO2."], "members": [{"member": "Nb", "r²SCAN+rVV10": -1.65, "r²SCAN": -1.5, "PBEsol": -1.54, "LDA": -1.73, "HSE06": -1.44}, {"member": "Ta", "r²SCAN+rVV10": -1.62, "r²SCAN": -1.47, "PBEsol": -1.51, "LDA": -1.71, "HSE06": -1.41}, {"member": "V", "r²SCAN+rVV10": -1.74, "r²SCAN": -1.54, "PBEsol": -1.68, "LDA": -2.4, "HSE06": -1.43}], "agreement": {"margin": 0.015, "all methods": {"on_each_member's_sign": {"agree": 3, "disagree": 0}, "on_each_pair's_order": {"agree": 2, "disagree": 0, "too_close_to_tell": 1}}, "r²SCAN against r²SCAN+rVV10": {"on_each_member's_sign": {"agree": 3, "disagree": 0}, "on_each_pair's_order": {"agree": 3, "disagree": 0}, "mean_difference": 0.167, "mean_absolute_difference_as_percent_of_the_mean_size": 10.0, "mean_absolute_difference_in_changes_between_members_as_percent_of_their_mean_size": 41.7}, "PBEsol against r²SCAN+rVV10": {"on_each_member's_sign": {"agree": 3, "disagree": 0}, "on_each_pair's_order": {"agree": 3, "disagree": 0}, "mean_difference": 0.0933, "mean_absolute_difference_as_percent_of_the_mean_size": 5.6, "mean_absolute_difference_in_changes_between_members_as_percent_of_their_mean_size": 41.7}, "LDA against r²SCAN+rVV10": {"on_each_member's_sign": {"agree": 3, "disagree": 0}, "on_each_pair's_order": {"agree": 3, "disagree": 0}, "mean_difference": -0.277, "mean_absolute_difference_as_percent_of_the_mean_size": 16.6, "mean_absolute_difference_in_changes_between_members_as_percent_of_their_mean_size": 483.3}, "HSE06 against r²SCAN+rVV10": {"on_each_member's_sign": {"agree": 3, "disagree": 0}, "on_each_pair's_order": {"agree": 2, "disagree": 0, "too_close_to_tell": 1}, "mean_difference": 0.243, "mean_absolute_difference_as_percent_of_the_mean_size": 14.6, "mean_absolute_difference_in_changes_between_members_as_percent_of_their_mean_size": 83.3}}}, {"quantity": "the polar phase's d33 with its plane clamped, in pm/V", "methods_and_checks": ["DFT, for one domain at 0 K, from structures that the learned potential PET-MAD proposed. Each functional has its own relaxations. Signs are for an axis along the polarisation, as counted from the fluorite structure. This quantity wasn't checked against measurements in HfO2 or ZrO2."], "members": [{"member": "Nb", "r²SCAN+rVV10": -4.36, "r²SCAN": -3.92, "PBEsol": -4.19, "LDA": -4.59, "HSE06": -3.62}, {"member": "Ta", "r²SCAN+rVV10": -4.27, "r²SCAN": -3.83, "PBEsol": -4.1, "LDA": -4.51, "HSE06": -3.51}, {"member": "V", "r²SCAN+rVV10": -4.71, "r²SCAN": -4.11, "PBEsol": -4.71, "LDA": -7.5, "HSE06": -3.68}], "agreement": {"margin": 0.05, "all methods": {"on_each_member's_sign": {"agree": 3, "disagree": 0}, "on_each_pair's_order": {"agree": 3, "disagree": 0}}, "r²SCAN against r²SCAN+rVV10": {"on_each_member's_sign": {"agree": 3, "disagree": 0}, "on_each_pair's_order": {"agree": 3, "disagree": 0}, "mean_difference": 0.493, "mean_absolute_difference_as_percent_of_the_mean_size": 11.1, "mean_absolute_difference_in_changes_between_members_as_percent_of_their_mean_size": 36.4}, "PBEsol against r²SCAN+rVV10": {"on_each_member's_sign": {"agree": 3, "disagree": 0}, "on_each_pair's_order": {"agree": 3, "disagree": 0}, "mean_difference": 0.113, "mean_absolute_difference_as_percent_of_the_mean_size": 2.5, "mean_absolute_difference_in_changes_between_members_as_percent_of_their_mean_size": 38.6}, "LDA against r²SCAN+rVV10": {"on_each_member's_sign": {"agree": 3, "disagree": 0}, "on_each_pair's_order": {"agree": 3, "disagree": 0}, "mean_difference": -1.09, "mean_absolute_difference_as_percent_of_the_mean_size": 24.4, "mean_absolute_difference_in_changes_between_members_as_percent_of_their_mean_size": 581.8}, "HSE06 against r²SCAN+rVV10": {"on_each_member's_sign": {"agree": 3, "disagree": 0}, "on_each_pair's_order": {"agree": 3, "disagree": 0}, "mean_difference": 0.843, "mean_absolute_difference_as_percent_of_the_mean_size": 19.0, "mean_absolute_difference_in_changes_between_members_as_percent_of_their_mean_size": 65.9}}}, {"quantity": "the tetragonal phase's mean static permittivity", "methods_and_checks": ["DFT, for one domain at 0 K, from structures that the learned potential PET-MAD proposed. Each functional has its own relaxations. Against measurements, the static permittivity of stress-free cells in r²SCAN+rVV10 had errors of −31 to +145% (8 values) in HfO2 and its alloys and −11 to +27% (6 values) in ZrO2 and its alloys."], "members": [{"member": "Nb", "r²SCAN+rVV10": 49.0, "r²SCAN": 56.8, "PBEsol": 51.9, "LDA": 40.3, "HSE06": 52.9}, {"member": "Ta", "r²SCAN+rVV10": 52.0, "r²SCAN": 58.5, "PBEsol": 54.7, "LDA": 41.4, "HSE06": 55.5}, {"member": "V", "r²SCAN+rVV10": 45.8, "r²SCAN": 53.4, "PBEsol": 48.1, "LDA": 37.4, "HSE06": 50.4}], "agreement": {"margin": 0.4, "all methods": {"on_each_member's_sign": {"agree": 3, "disagree": 0}, "on_each_pair's_order": {"agree": 3, "disagree": 0}}, "r²SCAN against r²SCAN+rVV10": {"on_each_member's_sign": {"agree": 3, "disagree": 0}, "on_each_pair's_order": {"agree": 3, "disagree": 0}, "mean_difference": 7.3, "mean_absolute_difference_as_percent_of_the_mean_size": 14.9, "mean_absolute_difference_in_changes_between_members_as_percent_of_their_mean_size": 21.0}, "PBEsol against r²SCAN+rVV10": {"on_each_member's_sign": {"agree": 3, "disagree": 0}, "on_each_pair's_order": {"agree": 3, "disagree": 0}, "mean_difference": 2.63, "mean_absolute_difference_as_percent_of_the_mean_size": 5.4, "mean_absolute_difference_in_changes_between_members_as_percent_of_their_mean_size": 9.7}, "LDA against r²SCAN+rVV10": {"on_each_member's_sign": {"agree": 3, "disagree": 0}, "on_each_pair's_order": {"agree": 3, "disagree": 0}, "mean_difference": -9.23, "mean_absolute_difference_as_percent_of_the_mean_size": 18.9, "mean_absolute_difference_in_changes_between_members_as_percent_of_their_mean_size": 35.5}, "HSE06 against r²SCAN+rVV10": {"on_each_member's_sign": {"agree": 3, "disagree": 0}, "on_each_pair's_order": {"agree": 3, "disagree": 0}, "mean_difference": 4.0, "mean_absolute_difference_as_percent_of_the_mean_size": 8.2, "mean_absolute_difference_in_changes_between_members_as_percent_of_their_mean_size": 17.7}}}, {"quantity": "the monoclinic phase's mean static permittivity", "methods_and_checks": ["DFT, for one domain at 0 K, from structures that the learned potential PET-MAD proposed. Each functional has its own relaxations. Against measurements, the static permittivity of stress-free cells in r²SCAN+rVV10 had errors of −31 to +145% (8 values) in HfO2 and its alloys and −11 to +27% (6 values) in ZrO2 and its alloys."], "members": [{"member": "Nb", "r²SCAN+rVV10": 20.3, "r²SCAN": 20.6, "PBEsol": 21.1, "LDA": 20.0, "HSE06": 19.8}, {"member": "Ta", "r²SCAN+rVV10": 20.1, "r²SCAN": 20.4, "PBEsol": 20.9, "LDA": 19.8, "HSE06": 19.6}, {"member": "V", "r²SCAN+rVV10": 20.4, "r²SCAN": 20.7, "PBEsol": 21.2, "LDA": 20.1, "HSE06": 19.8}], "agreement": {"margin": 0.2, "all methods": {"on_each_member's_sign": {"agree": 3, "disagree": 0}, "on_each_pair's_order": {"agree": 0, "disagree": 0, "too_close_to_tell": 3}}, "r²SCAN against r²SCAN+rVV10": {"on_each_member's_sign": {"agree": 3, "disagree": 0}, "on_each_pair's_order": {"agree": 1, "disagree": 0, "too_close_to_tell": 2}, "mean_difference": 0.3, "mean_absolute_difference_as_percent_of_the_mean_size": 1.5, "mean_absolute_difference_in_changes_between_members_as_percent_of_their_mean_size": null}, "PBEsol against r²SCAN+rVV10": {"on_each_member's_sign": {"agree": 3, "disagree": 0}, "on_each_pair's_order": {"agree": 1, "disagree": 0, "too_close_to_tell": 2}, "mean_difference": 0.8, "mean_absolute_difference_as_percent_of_the_mean_size": 3.9, "mean_absolute_difference_in_changes_between_members_as_percent_of_their_mean_size": null}, "LDA against r²SCAN+rVV10": {"on_each_member's_sign": {"agree": 3, "disagree": 0}, "on_each_pair's_order": {"agree": 1, "disagree": 0, "too_close_to_tell": 2}, "mean_difference": -0.3, "mean_absolute_difference_as_percent_of_the_mean_size": 1.5, "mean_absolute_difference_in_changes_between_members_as_percent_of_their_mean_size": null}, "HSE06 against r²SCAN+rVV10": {"on_each_member's_sign": {"agree": 3, "disagree": 0}, "on_each_pair's_order": {"agree": 0, "disagree": 0, "too_close_to_tell": 3}, "mean_difference": -0.533, "mean_absolute_difference_as_percent_of_the_mean_size": 2.6, "mean_absolute_difference_in_changes_between_members_as_percent_of_their_mean_size": null}}}]}